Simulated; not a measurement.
{"formula": "K2LiInAs2", "space_group": "Cmce", "property": "relaxed structure and formation energy", "method": {"name": "r²SCAN+rVV10", "program": "dft", "known_error": "On compounds with a large volume per atom in our tests, it missed measured formation enthalpies by 0.06 eV per atom and volumes by 1.7% on average. Its competing phases and elements may have used any of our builds. Put on one zero, their energies agreed within 0.13 meV per atom in nine of ten, but about one magnetic run in fifty ended in another state."}, "notes": ["A learned potential took the relaxation's first steps, and DFT finished it. No distortion of lower symmetry was looked for, except any that an order of spins or orbitals brings, so the crystal may be unstable against one.", "The hull is built from a list of measured and predicted phases of these elements, in the same method. Most of those were relaxed by a learned potential and then loosely by DFT, which in a few left the potential's cell as it was.", "A label such as K1 counts that element's sites, in the structure's order.", "The formation energy is relative to bcc K, bcc Li, fcc In and grey As.", "Our list of phases has no other structure of this formula, so none was compared.", "The gap in r²SCAN+rVV10 is typically 20 to 30% too narrow, by our tests."], "values": {"formation_energy_eV_per_atom": -0.725, "energy_above_hull_meV_per_atom": 0, "cohesive_energy_eV_per_atom": 2.76, "band_gap_eV": 1.16, "gap_is_direct": false, "least_direct_gap_eV": 1.19, "density_g_per_cm3": 3.68, "volume_Å3_per_atom": 26.29, "magnetic_order": "none", "dimensions_of_bonding": 3, "is_polar": false, "nearest_neighbours_Å": {"In–As": 2.7, "Li–As": 2.75, "K–As": 3.36}, "neighbours": {"K1": "5 As (2 at 3.39 and 3 at 3.43 Å) and 2 In at 3.50 Å", "K2": "5 As at 3.36 to 3.52 Å and 2 Li at 3.42 Å [1 more As at 4.22 Å]", "Li": "4 As (2 at 2.75 and 2 at 2.79 Å), 1 Li at 3.06 Å and 3 In at 3.19 Å [LiAs₄ tetrahedron, angles 106 to 112°]", "In": "4 As (2 at 2.70 and 2 at 2.71 Å), 3 Li at 3.19 Å, 1 In at 3.38 Å and 2 K at 3.50 Å [InAs₄ tetrahedron, angles 103 to 112°]", "As1": "2 In at 2.70 Å, 2 Li at 2.79 Å and 5 K (2 at 3.39, 2 at 3.40 and 1 at 3.43 Å)", "As2": "2 In at 2.71 Å, 2 Li at 2.75 Å and 5 K at 3.36 to 3.52 Å"}, "shortest_distances_of_other_pairs_Å": {"K–K": 3.91}, "lowest_mixture_of_other_formulas": [{"formula": "K3In2As3", "space_group": "Cmce", "share_of_atoms": 0.444, "formation_energy_eV_per_atom": -0.592, "structure_is_from": "the Materials Project"}, {"formula": "K3InAs2", "space_group": "Ibam", "share_of_atoms": 0.333, "formation_energy_eV_per_atom": -0.604, "structure_is_by_analogy": true}, {"formula": "Li3As", "space_group": "P6_3/mmc", "share_of_atoms": 0.222, "formation_energy_eV_per_atom": -0.815, "structure_is_from": "the Materials Project"}], "energy_above_that_mixture_meV_per_atom": -80}, "measured": ["Measured at an unlisted temperature: a = 12.853 Å, b = 15.514 Å and c = 6.392 Å (Zeitschrift für Kristallographie 210, 959, 1995; COD 8103904). The relaxed volume is 1.0% smaller. In the measured cell, the relaxed fractional coordinates put every atom within 0.03 Å of its measured place.", "Measured: volume 26.55 Å³/atom (diffraction)."], "structure": {"cell": {"a": 12.818, "b": 15.461, "c": 6.367}, "sites": [["K", "8e", 0.25, 0.1766, 0.25], ["K", "8f", 0, 0.1741, 0.7263], ["Li", "8d", 0.3805, 0, 0], ["In", "8d", 0.1319, 0, 0], ["As", "8e", 0.25, 0.3987, 0.25], ["As", "8f", 0, 0.0984, 0.2312]], "relaxed_in": "r²SCAN+rVV10", "before_relaxation": {"source": "a measured one from the Crystallography Open Database", "space_group": "Cmce", "cell": {"a": 12.853, "b": 15.514, "c": 6.392}, "sites": [["K", "8e", 0.25, 0.1772, 0.25], ["K", "8f", 0, 0.1741, 0.724], ["Li", "8d", 0.3785, 0, 0], ["In", "8d", 0.1319, 0, 0], ["As", "8e", 0.25, 0.3998, 0.25], ["As", "8f", 0, 0.0979, 0.2275]]}}, "notes_on_the_results": {"notes": ["Through its 4 As, Li shares edges with 1 Li and 3 In, and corners with 2 Li (Li–As–Li 112°) and 2 In. Through its 4 As, In shares edges with 3 Li and 1 In, and corners with 2 Li and 2 In (In–As–In 109°). That count leaves out K.", "The relaxed crystal is itself among the listed phases, one from the Materials Project, and the Materials Project or the COD lists a sample in its space group.", "No moments survive from a start with parallel spins.", "The band gap is indirect, from the zone-boundary point k = (0, 1, 0) to Γ. The least direct gap lies at Γ. Here k is in the reciprocal axes of the conventional cell."]}, "run_times": {"relaxation_and_ground_state": ["r²SCAN+rVV10 single point, 2 runs (24 atoms): 12 s (72 k-points) and 16 s (16 k-points, spin-polarised) on 16 vCPUs (AMD EPYC).", "r²SCAN+rVV10 relaxation (24 atoms, 16 k-points, 5 steps): 17 s on 16 vCPUs (AMD EPYC).", "r²SCAN+rVV10 single point with band energies, 3 runs (24 atoms, 16 k-points): from 12 s (bands at 10 k-points) to 16 s (bands at 31 k-points) on 16 vCPUs (AMD EPYC), summing to 41 s.", "r²SCAN+rVV10 single point with band energies (24 atoms, 16 k-points, bands at 5 k-points): 25 s on 4 vCPUs (AMD EPYC).", "Together these used 25 vCPU-minutes."]}}